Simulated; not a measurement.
{"formula": "YInSe3", "space_group": "R3m", "property": "dielectric response", "method": {"name": "r²SCAN perturbation theory for the field, and r²SCAN+rVV10 finite displacements for the vibrations, at 0 K", "program": "dft", "known_error": "In our tests against measurements, in r²SCAN, electronic permittivities of main-group and closed-shell compounds were typically 4% too high (65 crystals), and static ones under 20 were 4% off (85, mostly measured at room temperature)."}, "notes": ["In our tests on crystals that have gaps under 1.5 eV and no Pb or Bi, the electronic permittivity was up to 40% off.", "The indices and the reflectance, at normal incidence, hold well below the gap and above the vibrations, and the polarisability is by Clausius and Mossotti's relation. A single permittivity is a mean over directions, and the single index and the reflectance follow from the mean electronic permittivity. The principal indices are listed lowest first, and the birefringence is their spread.", "Tensors have x along a and y in the plane of a and b, and a Born tensor is that of the atom at its site's listed position, with a row for each direction of the field. An element's sites are numbered in the structure's order.", "The listed frequencies are harmonic, at Γ and transverse, with each degenerate set given once. Stability away from Γ wasn't calculated.", "The static permittivity is for a cell that keeps its shape, so it leaves out any part from a piezoelectric strain."], "caution": "Some of these results are doubtful; see the notes after them.", "structure": {"cell": {"a": 4.14, "c": 29.108}, "sites": [["Y", "3a", 0, 0, 0], ["In", "3a", 0, 0, 0.4784], ["Se", "3a", 0, 0, 0.1835], ["Se", "3a", 0, 0, 0.3912], ["Se", "3a", 0, 0, 0.6182]], "relaxed_in": "r²SCAN+rVV10", "starting_structure": "a calculated one from the Alexandria database"}, "values": {"static_permittivity": 11.3, "electronic_permittivity": 6.67, "ionic_permittivity": 4.66, "refractive_index": 2.58, "principal_refractive_indices": [2.565, 2.592, 2.592], "birefringence": 0.027, "reflectance_below_the_gap": 0.195, "electronic_polarisability_Å3_per_formula_unit": 22.5, "static_permittivity_tensor": [[12.8, 0, 0], [0, 12.8, 0], [0, 0, 8.46]], "electronic_permittivity_tensor": [[6.72, 0, 0], [0, 6.72, 0], [0, 0, 6.58]], "born_charges_e": [{"site": "Y", "mean": 3.41, "tensor": [[4.02, 0, 0], [0, 4.02, 0], [0, 0, 2.19]]}, {"site": "In", "mean": 2.78, "tensor": [[2.85, 0, 0], [0, 2.85, 0], [0, 0, 2.66]]}, {"site": "Se1", "mean": -1.72, "tensor": [[-2.35, 0, 0], [0, -2.35, 0], [0, 0, -0.47]]}, {"site": "Se2", "mean": -2.0, "tensor": [[-1.81, 0, 0], [0, -1.81, 0], [0, 0, -2.38]]}, {"site": "Se3", "mean": -2.47, "tensor": [[-2.71, 0, 0], [0, -2.71, 0], [0, 0, -2.0]]}], "infrared_active_frequencies_cm-1": [31, 107, 113, 167, 176, 181, 218, 248], "permittivity_that_each_adds": [0.52, 0.13, 0.34, 0.08, 2.37, 0.8, 0.15, 0.27], "other_optical_frequencies_cm-1": [], "highest_polar_longitudinal_frequency_cm-1": 266}, "ground_state": {"method": "r²SCAN+rVV10", "program": "dft", "energy_above_hull_meV_per_atom": 27, "magnetic_order": "none"}, "notes_on_the_results": {"notes": ["The least direct gap is only 1.05 eV in r²SCAN+rVV10, whose gaps are usually too narrow, so the electronic permittivity and the figures that grow with it may be too large. In our tests r²SCAN's ε∞ was 7% above measurement in GaAs, but 29% in Cu₂O, whose band edge has d states.", "Of the 4.66 that the ions add to the mean permittivity, 2.37 comes from the vibration at 176 cm⁻¹ (kinetic energy 54% Y and 45% Se), 0.80 from that at 181 cm⁻¹ (62% Se and 38% In) and 0.52 from that at 31 cm⁻¹ (47% Se, 36% In and 17% Y). The polar vibrations' mean frequency, weighted by what each adds and taken over inverse squares, is 82 cm⁻¹.", "The lowest optical vibration's kinetic energy is 47% Se, 36% In and 17% Y, and the highest one's 65% Se and 31% In.", "The remaining notes are on the crystal's structure and ground state.", "At its size, the gap in r²SCAN+rVV10 is typically 20 to 40% too narrow, by our tests, and can be under half the real one."]}, "run_times": {"this_property": ["r²SCAN+rVV10 finite-difference Γ-point phonons with their ground state (5 atoms, 200 k-points): 31 s on 16 vCPUs (Intel Xeon).", "r²SCAN DFPT permittivity and Born charges with their ground state (5 atoms, 200 k-points, further k-points of its own for the field's response): 39 s on 16 vCPUs (Intel Xeon).", "Together these used 19 vCPU-minutes."]}}